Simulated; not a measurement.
{"formula": "RhGeS3", "space_group": "P2_1/m", "property": "band gap", "method": {"name": "HSE06, without phonons or spin–orbit coupling", "program": "dft", "known_error": "In our tests HSE06 closed several narrow gaps, of up to 0.3 eV, and an optical one of 0.75 eV. A zero can also be false where the real crystal has a lower symmetry."}, "notes": ["The calculation keeps the crystal's symmetry, so it could miss a gap that needs orbitals or charges to order, or atoms to pair."], "values": {"band_gap_eV": 0.0}, "structure": {"cell": {"a": 6.081, "b": 3.501, "c": 8.617, "beta": 90.69}, "sites": [["Rh", "2e", 0.0794, 0.25, 0.1722], ["Ge", "2e", 0.4161, 0.25, 0.8002], ["S", "2e", 0.0765, 0.25, 0.6804], ["S", "2e", 0.4049, 0.25, 0.3276], ["S", "2e", 0.7796, 0.25, 0.9883]], "relaxed_in": "r²SCAN+rVV10", "starting_structure": "a calculated one from the Alexandria database"}, "ground_state": {"method": "r²SCAN+rVV10", "program": "dft", "energy_above_hull_meV_per_atom": 71, "band_gap_eV": 0.0, "magnetic_order": "none"}, "run_times": {"this_property": ["HSE06 single point with band energies (10 atoms, 96 k-points, bands at 9 k-points): 21 s on 16 vCPUs (AMD EPYC).", "HSE06 single point (10 atoms, 96 k-points): 20 s on 16 vCPUs (AMD EPYC).", "Together these used 11 vCPU-minutes."]}}